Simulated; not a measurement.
{"formula": "C2H12FeN10O6", "space_group": "P-1", "property": "lattice thermal conductivity", "of": {"temperature_K": 300}, "method": {"name": "the phonons' Boltzmann equation with three-phonon, four-phonon and isotope scattering but none by electrons or spins, and wave-like tunnelling between branches, on forces from r²SCAN+rVV10", "program": "The DFT code, phono3py 4.13 and FourPhonon 1.3, with our own scripts for the force constants", "known_error": "In our tests near 300 K, some in PBEsol, crystals that were too anharmonic for this method or had imaginary modes came out at 0.3 to 4 times the measured value."}, "notes": ["The forces are those of the ferromagnetic state that was calculated, at 0 K. Heat that the spins carry is left out, and so is their scattering of phonons. That scattering would lower the lattice's part, above all where the spins are disordered. In r²SCAN+rVV10 the crystal has no gap, or one of under 0.1 eV. Heat that electrons carry, which is most of a good metal's, is left out, and so is their scattering of phonons. In our test, InAs, InSb and black phosphorus, whose calculated gaps are under 0.1 eV, came within 13% of their measured conductivities. Cu, TiC and θ-TaN came within 15% of the lattice's part in published calculations that have that scattering, but W was 4 times as high. Al was about 2 to 3.5 times as high as published even without it. TiN, HfN, TaC and NbC, which were checked for their high values, were 4 to 9 times as high as published lattice parts.", "An element's sites are numbered in the order in which the structure lists them.", "The supercells' electrons are smeared by 0.2 eV, which weakens any anomaly that comes from the Fermi surface.", "Wavevectors q are in the reciprocal axes of the conventional cell.", "The remaining notes are on the crystal's structure and ground state.", "Without a U, r²SCAN+rVV10 can turn an insulating salt or complex with moments into a metal.", "r²SCAN+rVV10 can give a metal moments that are too large, or that the real one lacks, and can choose the wrong order."], "caution": "Some of these results are doubtful; see the notes after them.", "structure": {"cell": {"a": 6.11, "b": 6.64, "c": 7.567, "alpha": 77.64, "beta": 74.96, "gamma": 70.91}, "sites": [["Fe", "1a", 0, 0, 0], ["C", "2i", 0.2005, 0.1251, 0.5663], ["O", "2i", 0.1347, 0.2165, 0.0542], ["O", "2i", 0.3385, 0.8004, 0.9285], ["O", "2i", 0.3608, 0.4538, 0.7996], ["N", "2i", 0.0246, 0.1499, 0.719], ["N", "2i", 0.1141, 0.6814, 0.5228], ["N", "2i", 0.1147, 0.2295, 0.4148], ["N", "2i", 0.1688, 0.728, 0.3431], ["N", "2i", 0.4266, 0.0092, 0.579], ["H", "2i", 0.1574, 0.22, 0.1781], ["H", "2i", 0.2239, 0.305, 0.9584], ["H", "2i", 0.2903, 0.5208, 0.69], ["H", "2i", 0.341, 0.6629, 0.8933], ["H", "2i", 0.4173, 0.8715, 0.812], ["H", "2i", 0.4702, 0.6226, 0.2422]], "relaxed_in": "r²SCAN+rVV10", "starting_structure": "a measured one from the Crystallography Open Database"}, "values": {"conductivity_W_per_m_K": null}, "ground_state": {"method": "r²SCAN+rVV10", "program": "dft", "energy_above_hull_meV_per_atom": 223, "magnetic_order": "ferromagnetic", "kind_of_order_is_decided_in_this_method": false}, "notes_on_the_results": {"notes": ["The conductivity isn't settled, since the calculation gives its phonons a mean width of 9.6% of their frequencies, which is too wide for the method, whose limit is 8%. That width may be the method's error, since the crystal has stiff bonds, with phonons up to 3344 cm⁻¹, and where such bonds swing, as in a molecular ion, this method can overstate four-phonon scattering. Without four-phonon scattering, whose calculated rates are unsure once they are so high, the mean width would be 3.1%. The fitted force constants give no imaginary phonon.", "Much of the heat would pass by tunnelling between modes, which this method overestimates in a crystal of weakly bound layers, chains or molecules. The solution itself came to 1.82 W/(m K), as a mean over directions. That and the figures below may be far off, and count as no values. In our tests, crystals that were too anharmonic mostly came out at 0.4 to 0.9 times their measured conductivities, but CuI at 4 times. The force constants were fitted to the forces in 142 randomly displaced supercells, without the long-range forces of Born charges, which need a gap.", "By direction, the solution came to 1.64 W/(m K) along a, 1.29 along b and 2.19 along c, and its principal values are 1.23, 1.79 and 2.44. The lowest lies 19° from b. The lowest isn't settled, since much of it is tunnelling between modes, which this method overestimates across weakly bound layers or chains. The middle principal value, 1.79, may be too high, since 43% of it is tunnelling between modes, which this method overestimates across weakly bound chains or molecules.", "The heat capacity is 2.05 MJ/(m³ K). In displacements as large as classical thermal motion's, the cubic forces are 14% of the harmonic ones. The strongest bonds set that figure, which says little of a loosely held atom. Over all the modes, most of which carry little heat, the phonons' widths are on average 9.6% of their frequencies, and would be 3.1% without four-phonon scattering. Four-phonon collisions make 40% of the scattering of those that carry the heat.", "Half of the heat is carried by phonons below 47 cm⁻¹, and nine tenths below 146, in a spectrum that reaches 3344 and whose widest gap runs from 1687 to 3047. Half is carried by free paths of over 9.0 nm, in modes that hold 0.83% of the heat capacity. Half is carried by phonons that are faster than 2.7 km/s, and half by those that live longer than 2.8 ps. These medians follow whichever modes still carry the heat, so more scattering can raise them.", "By frequency, in steps of 25 cm⁻¹ from zero, the shares of the heat are 10, 43, 24, 6, 4, 3, 2, 2 and 2%, with 4% above 225. By branch, counted from the lowest at each wavevector, the first 6 carry 28, 28, 23, 2, 1 and 3%, and the other 87 together 15%.", "These are the 8 modes with the largest shares of the heat on this mesh of 175 wavevectors, each with its number of equivalent wavevectors, its frequency, speed and lifetime, and their joint share: branch 3 at q = (0, 1/5, 0), ×2, 42 cm⁻¹, 4.6 km/s, 6.6 ps, 5.4%; branch 1 at q = (1/7, 1/5, 0), ×2, 22 cm⁻¹, 3.3 km/s, 12 ps, 4.8%; branch 3 at q = (0, 1/5, 1/5), ×2, 65 cm⁻¹, 5.9 km/s, 3.5 ps, 4.0%; branch 2 at q = (1/7, 0, 0), ×2, 28 cm⁻¹, 3.2 km/s, 12 ps, 3.7%; branch 1 at q = (1/7, 1/5, 1/5), ×2, 26 cm⁻¹, 3.1 km/s, 10 ps, 3.6%; branch 2 at q = (0, 0, 1/5), ×2, 32 cm⁻¹, 3.3 km/s, 7.0 ps, 2.6%; branch 3 at q = (0, 0, 1/5), ×2, 67 cm⁻¹, 6.7 km/s, 1.7 ps, 2.5%; branch 2 at q = (0, 1/5, 1/5), ×2, 37 cm⁻¹, 3.5 km/s, 5.3 ps, 2.1%. The modes nearest Γ also stand for the longer waves that the mesh misses, so their shares, and those of the lowest frequencies, depend on the mesh. The four-phonon rates are sampled at random, so the lifetime and share of a mode that is scattered mostly that way can be far off.", "It would be 48% higher without four-phonon scattering, the same with one isotope of each element, and the same by relaxation times, which treat every collision as resisting the flow. Tunnelling between modes gives 50% of it, or 0.92 W/(m K), which is left out of the shares of the heat above. Our own correction for the longest sound waves, which phono3py's mesh samples poorly, gives 10% of the conductivity. In grains of 100 nm, whose walls scatter every phonon, it is 1.70 W/(m K), or 93% as much. That includes 0.92 W/(m K) of tunnelling, which was calculated again with the walls' scattering added to the modes' widths. Of the heat in those grains, tunnelling aside, half is carried below 50 cm⁻¹ and nine tenths below 155, and the lowest three branches carry 77%. Tunnelling isn't calculated again for the mean values without four-phonon scattering and with one isotope of each element, but is held at 0.92 W/(m K).", "By the fitted force constants, the lowest optical mode at Γ is 82 cm⁻¹, with 88% of its kinetic energy on O (48% on O1 and 24% on O2); and the lowest mode of the waves that double the cell, at q = (1/2, 0, 1/2), is 24 cm⁻¹, moving the atoms mostly along b, with 47% of its kinetic energy on O (18% on O2 and 16% on O3), 23% on N and 21% on Fe. Under 40 cm⁻¹ the fit can be off by tens of cm⁻¹, and can hide a weak instability. A mode can be low because its atoms are heavy, so these shares needn't show which atom is held most loosely.", "At 300 K its phonons are strongly damped. Heat then also shifts their frequencies, which is left out, and can change the value by a third or more. The widths and the four-phonon share may be too high, and the conductivity too low, since the crystal has stiff bonds, with phonons up to 3344 cm⁻¹, and where such bonds swing, as in a molecular ion, this method can overstate four-phonon scattering. Hydrogen's zero-point motion is large, and its effect on the force constants is left out. In our test, r²SCAN gave LiH 1.5 times its measured conductivity, and NaH 3 times a pressed pellet's.", "In its harmonic spectrum, by frozen waves, a mode at Γ or on the zone's boundary is too soft, beside the calculation's noise, to be sure of its frequency or that it's real.", "The remaining notes are on the crystal's structure and ground state.", "Its volume ends 9% smaller than in the measured structure from which it began. The calculation leaves out thermal and zero-point expansion.", "The magnetic order is undecided, since the lowest states are too close to rank with confidence."]}, "run_times": {"this_property": ["Drawing of randomly displaced supercells: 5 s on 4 vCPUs (AMD EPYC).", "r²SCAN+rVV10 single point, 146 runs (spin-polarised): from 35 s (93 atoms, 24 k-points) to 5.5 min (155 atoms, 48 k-points) on 16 vCPUs, summing to 3.8 h.", "phono3py and FourPhonon, phonon Boltzmann transport with three-phonon scattering and randomly sampled four-phonon processes, after a fit of force constants to given forces (31 atoms, 175 three-phonon q-points): 24 min on 32 vCPUs (AMD EPYC).", "Together these used 73 vCPU-hours."]}}